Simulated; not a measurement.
{"formula": "SrAgAl", "space_group": "Pnma", "property": "optical response and colour of a metal", "method": {"name": "r²SCAN", "program": "dft", "known_error": "In our tests on 21 metals, its reflectance near 633 nm missed the measured one by 4 percentage points in the median, but by 19 to 28 in copper, TiN and AuAl₂, and in an earlier test by 38 in VN."}, "notes": ["The spectrum is that of independent particles, without local fields or spin–orbit coupling. The free electrons' damping isn't calculated, but taken as 0.1 eV. The transitions between bands are smeared by 0.1 eV, and their lifetimes, which would smooth peaks and dips, are left out.", "A reflectance is a flat surface's at normal incidence, and the colour is that of its mirror reflection in daylight. They and ε are means over polarisations. The film is free-standing and has that mean ε, and the sunlight is AM1.5G. The sphere is far smaller than the wavelength, and a value for a range is a mean over photon energy. The dip is the lowest clear local minimum from 390 to 750 nm, and its place is only rough.", "r²SCAN puts the filled d bands of Ag too high, so any transitions from them begin too low, in a true metal by some tenths of an eV.", "The lowest plasmon is taken as the first energy at which ε₁ rises through zero with an ε₂ under 2, or under 5 if that zero is sharp. The strongest peak of energy loss can lie far higher. Over 8 eV ε₁ often grazes zero, so the plasmon can be many eV wide, and another zero could have counted. Its energy hasn't been tested against measurement."], "structure": {"cell": {"a": 7.61, "b": 4.715, "c": 8.254}, "sites": [["Sr", "4c", 0.0242, 0.25, 0.1779], ["Ag", "4c", 0.2929, 0.25, 0.8774], ["Al", "4c", 0.141, 0.25, 0.5607]], "relaxed_in": "r²SCAN", "starting_structure": "a calculated one from the Alexandria database"}, "values": {"unscreened_plasma_energy_of_free_electrons_eV": 3.07, "least_unscreened_plasma_energy_over_polarisations_eV": 2.78, "polarisation_of_plasmon_and_onset": "along b", "lowest_plasmon_eV": 9.3, "interband_onset_eV": null, "reflectance_percent": {"450 nm": 64, "550 nm": 63, "633 nm": 58, "650 nm": 58}, "permittivity_at_633_nm": {"ε1": -4.2, "ε2": 18}, "dip_in_reflectance": {"wavelength_nm": 620, "reflectance_percent": 58}, "interband_ε2": {"0.5 eV": 39, "0.75 eV": 43, "1 eV": 44, "1.25 eV": 34, "1.5 eV": 29, "2 eV": 18, "3 eV": 7.9, "5 eV": 3.0}, "plasmonic_quality_−ε1/ε2_at_633_nm": 0.23, "colour_CIELAB": {"L*": 83, "a*": -3, "b*": -2, "C*": 4}, "sunlight_absorbed_by_an_opaque_piece_percent": 37, "daylight_through_a_10_nm_film_percent": 23, "width_of_hyperbolic_range_eV": 0.0, "absorption_of_a_small_sphere_in_water_um2_per_um3": {"400 to 700 nm": 19, "700 to 1350 nm": 4.7}, "mean_interband_ε2_from_800_to_2500_nm": 38}, "ground_state": {"method": "r²SCAN", "program": "dft", "energy_above_hull_meV_per_atom": 25, "magnetic_order": "none"}, "notes_on_the_results": {"notes": ["The free electrons' plasma energy is 3.07 eV (2.8 along a, 3.2 along b and 3.2 along c). The plasmon is given for light polarised along b, where the crystal conducts best. That polarisation's ε₁ first rises through zero at 0.51 eV, but with an ε₂ of 43 that is too damped to count as a plasmon. The lowest zero that is sharp, or has little loss, is the plasmon at 9.30 eV.", "Up to 8 eV, the mean ε₂ of the transitions between bands has a local peak of 46 at 0.9 eV. For light polarised along b, the ε₂ of the transitions between bands is already over 1 at 0.3 eV, the lowest energy that is looked at, so no onset is given. A clear window, in which it stays under 1 just above the plasmon, is looked for only where the plasmon lies under 5 eV.", "At 633 nm, by axis, ε is −9.2 + 18i along a, −6.4 + 20i along b and 3.0 + 18i along c. Depending on the polarisation, it reflects 64% along a, 61% along b and 49% along c, a contrast of 15 points.", "Between 0.5 and 5 eV, a small sphere of it in water absorbs with its most prominent peak at 4.60 eV, where its cross-section for each volume is 130 μm² per μm³ and ε is −2.8 + 2.9i for the polarisation that absorbs most. The sphere's plasmon needs ε₁ near −3.5 and a small ε₂.", "From 1.86 eV to 2.19 eV, ε₁ is negative for one polarisation and positive for another, and that is the widest of several such stretches. But to count as hyperbolic it has to be larger in size than ε₂ in both, and no such range is 0.05 eV wide. Within that stretch it comes nearest at 2.04 eV, where ε is −8.9 + 18i along a, −5.9 + 19i along b and 4.4 + 20i along c."]}, "run_times": {"this_property": ["r²SCAN single point with independent-particle optics (12 atoms, 224 k-points, 112-point k-mesh for the optics, 169 bands, k·p interpolation between the k-points): 3.2 min on 4 vCPUs (Intel Xeon)."]}}